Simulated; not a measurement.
{"formula": "KMn(SeO4)2", "space_group": "P-1", "property": "electric field gradients and quadrupole couplings", "method": {"name": "r²SCAN", "program": "dft", "known_error": "In our tests on 74 crystals, none a known magnet or with a U, 83 quadrupole couplings lay typically 10% from the measured ones, but small ones can be far off, and in four salts with nearly degenerate d orbitals Fe's Mössbauer splittings were mostly 1.6 to 3 times too large."}, "notes": ["The gradients are for atoms at rest. Vzz is the tensor's principal value of largest size. A coupling is the size of eQVzz/h, for the isotope's tabulated quadrupole moment Q (Stone, IAEA, INDC(NDS)-0833, 2021). A site's number counts its element's sites in the structure's order.", "The gradients are those of the magnetic state, whose order, uneven filling of the orbitals or slight distortion can give a site a gradient or an asymmetry that the structure's symmetry forbids. Where it makes a site's atoms differ, the largest is given. An NQR line leaves out the hyperfine field of that order, which would split it.", "The remaining notes are on the crystal's structure and ground state.", "r²SCAN can choose the wrong magnetic order, or give one to a crystal that really has none."], "caution": "The crystal's structure or ground state is in some doubt; see the notes after the results.", "structure": {"cell": {"a": 4.838, "b": 5.012, "c": 7.95, "alpha": 83.02, "beta": 85.35, "gamma": 68.09}, "sites": [["K", "1a", 0, 0, 0], ["Mn", "1b", 0, 0, 0.5], ["Se", "2i", 0.3846, 0.3709, 0.2958], ["O", "2i", 0.2372, 0.2331, 0.4646], ["O", "2i", 0.2435, 0.7758, 0.6859], ["O", "2i", 0.2788, 0.7183, 0.311], ["O", "2i", 0.3149, 0.3054, 0.1135]], "relaxed_in": "r²SCAN", "starting_structure": "a calculated one from the Materials Project"}, "values": {"sites": {"K": {"Vzz_1e21_V_per_m2": -2.28, "asymmetry": 0.18, "isotope": "39K", "quadrupole_coupling_size_MHz": 3.33, "highest_NQR_line_MHz": 1.67}, "Mn": {"Vzz_1e21_V_per_m2": -4.25, "asymmetry": 0.27, "Vzz_axis": "at 75° to its shortest bond (to O)", "isotope": "55Mn", "quadrupole_coupling_size_MHz": 33.9, "highest_NQR_line_MHz": 10.0}, "Se": {"Vzz_1e21_V_per_m2": -6.84, "asymmetry": 0.79}, "O1": {"Vzz_1e21_V_per_m2": 17.3, "asymmetry": 0.37, "isotope": "17O", "quadrupole_coupling_size_MHz": 10.7, "highest_NQR_line_MHz": 3.13}, "O2": {"Vzz_1e21_V_per_m2": 16.8, "asymmetry": 0.36, "isotope": "17O", "quadrupole_coupling_size_MHz": 10.4, "highest_NQR_line_MHz": 3.03}, "O3": {"Vzz_1e21_V_per_m2": 17.9, "asymmetry": 0.1, "isotope": "17O", "quadrupole_coupling_size_MHz": 11.1, "highest_NQR_line_MHz": 3.31}, "O4": {"Vzz_1e21_V_per_m2": 18.2, "asymmetry": 0.05, "isotope": "17O", "quadrupole_coupling_size_MHz": 11.3, "highest_NQR_line_MHz": 3.39}}}, "ground_state": {"method": "r²SCAN", "program": "dft", "energy_above_hull_meV_per_atom": 33, "magnetic_order": "antiferromagnetic"}, "notes_on_the_results": {"notes": ["By Löwdin's projections, Mn's d orbitals hold 4.99 electrons, and dxy + dx²−y² − (dxz + dyz)/2 − dz² is −0.42, with z along the axis of Vzz. These counts move charge from anions to cations, so they compare only between sites with like neighbours, and to about 0.03 electron. A positive imbalance makes Vzz more positive, but uneven p orbitals, which aren't counted, often outweigh it.", "The remaining notes are on the crystal's structure and ground state.", "Without a U, the gap in r²SCAN of a compound with moments on an open d shell can be several times too narrow."]}, "run_times": {"this_property": ["r²SCAN single point with electric field gradients (24 atoms, 112 k-points, spin-polarised): 58 s on 16 vCPUs (AMD EPYC).", "r²SCAN single point (24 atoms, 112 k-points, spin-polarised): 62 s on 16 vCPUs (AMD EPYC).", "Together these used 32 vCPU-minutes."]}}